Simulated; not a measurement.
{"material": "amorphous SiO₂/largely crystalline HfO₂ with an oxide layer of 75% Th and 25% B", "family": "dipole layers between amorphous silica and largely crystalline hafnia", "design": {"dopant": "B", "codopant": "Th", "share": 75}, "added_cations_1e14_per_cm2": {"B": 1.81, "Th": 5.44}, "method": "Learned potentials made this structure. NEP89 quenched the two films, and PET-MAD relaxed them, and then, with every mass set to 25 u, melted the middle of the stack at 5000 K, held it at 3200 K for 4.5 ps, cooled it to 1400 K in 9 ps and then to 100 K, and relaxed it. r²SCAN at 500 eV (PAW, Γ point, dipole correction) then relaxed it for up to 12 steps, towards 0.12 eV/Å. Atoms tagged 0 stayed where the potentials put them, and those tagged 2 moved as one body. The undoped stacks' and crystalline oxides' values were calculated beforehand in the DFT code, with the same PAW files. A threshold shift is the vacuum step of a blank, which is the same stack with a layer of HfO₂, less this stack's.", "check_against_measurements": "This method missed its check: for six elements, differences between mean shifts were 0.32 V off, where 0.25 was allowed and predicting no change gives 0.44. That supports a large change's direction, and not its size. The other quantities are unchecked. No measured shift was compared for B. No measured shift was compared for Th.", "limits": "There is no silicon channel, gate metal or fixed charge, and the layer was put at the interface by hand. The potentials have no explicit long-range electrostatics. PET-MAD's energies favour large dipoles more than r²SCAN's do, so it probably exaggerates differences between layers. The slab's free faces can set its gap. The melt's height is fixed by an assumed volume for each oxide, which the added thickness mostly repeats.", "note": "This is one small glass. Its step scatters from glass to glass by 0.6 to 1.2 V, depending on the layer, so only the mean of many is a prediction. A state's shares are as the DFT code divides it among the atoms, and another division would give other shares.", "zero_of_the_shifts": "The blank only adds HfO₂ to HfO₂, which should shift nothing, yet its vacuum step lies 0.26 ± 0.05 V from that of the stack with no layer, for an unknown cause. So the zero of these shifts is unsure by about that much, and those from the blank were mostly more negative than the measured ones.", "threshold_shift_of_all_cells_V": {"mean": -0.376, "standard_error": 0.064, "cells": 128, "mean_from_the_stack_with_no_layer": -0.111}, "r2SCAN": {"vacuum_step_hafnia_less_silica_eV": -0.775, "slab_gap_eV": 4.003, "highest_filled_state_shares": {"O": 0.95, "Si": 0.0, "Hf": 0.04, "Th": 0.01, "B": 0.0}, "lowest_empty_state_shares": {"O": 0.44, "Si": 0.01, "Hf": 0.34, "Th": 0.21, "B": 0.0}, "threshold_shift_V": -0.577, "largest_force_left_eV_per_angstrom": 0.116, "dopants": {"B": {"effective_coordination_number": 2.99, "oxygen_bond_angstrom": 1.375, "share_of_its_oxygens_on_Si": 0.33, "share_of_its_oxygens_on_Hf": 0.33}, "Th": {"effective_coordination_number": 5.57, "oxygen_bond_angstrom": 2.343, "share_of_its_oxygens_on_Si": 0.33, "share_of_its_oxygens_on_Hf": 0.56}}, "Si_O_Si_bridges": 42, "oxygens_on_one_Si": 12, "O_O_bonds": 0}, "structure_from_the_learned_potentials": {"cell_angstrom": [10.5, 10.5, 29.0], "elements": "O O O O Si O O Si O Si O Si O O O O O Si Si O O Si Si Si O Si O O O Si O O O Si Si O O O Si O Si O O Si O Si O O Si O O O O O Si O O O O O O Si O Si Si O O O Si O O Si O O Hf O O O O O Hf O Hf Hf O O O Hf Hf O Hf Hf O O Hf Hf O O O O O O O O O Hf O O Hf Hf O O O O O O O Hf O O O Hf Hf Hf O Hf Hf O O O Hf O O O Hf O O O Hf O Hf O Hf O O O O O Th B O B O O O O Th O O O O O Th Th O Th Th", "tags": "11101010110011101010101001111111010100000111000000000001100111001111000111221212221211212222211111112212122121221211212111211122221221122111212211111111111111111111111", "positions_angstrom": [[2.685, 5.336, 11.502], [8.014, 8.571, 9.382], [7.34, 2.06, 12.03], [5.884, 2.443, 5.35], [2.514, 4.258, 12.725], [0.564, 1.267, 5.265], [4.951, 3.196, 10.989], [8.22, 1.629, 8.15], [8.557, 6.157, 9.519], [5.422, 7.496, 11.566], [4.979, 0.571, 7.116], [3.121, 4.092, 7.533], [5.493, 9.146, 11.489], [0.186, 9.078, 9.559], [6.843, 6.661, 11.549], [8.508, 2.124, 5.111], [9.272, 7.849, 11.484], [9.2, 8.319, 5.728], [1.401, 8.213, 8.875], [8.0, 7.351, 5.122], [5.659, 0.975, 9.642], [5.835, 0.018, 8.369], [9.247, 9.034, 10.352], [1.862, 1.843, 8.628], [3.276, 1.653, 5.482], [4.279, 7.958, 8.864], [8.477, 2.082, 9.646], [3.077, 4.927, 8.928], [0.728, 1.725, 9.761], [1.963, 5.335, 10.041], [8.955, 5.228, 12.068], [1.289, 6.722, 9.54], [7.012, 6.582, 7.398], [8.445, 6.436, 11.165], [3.934, 6.487, 6.02], [2.898, 8.733, 9.272], [9.583, 1.3, 7.347], [5.411, 6.386, 5.326], [4.66, 1.943, 6.3], [0.157, 7.94, 5.078], [6.974, 6.236, 5.797], [1.875, 3.311, 18.21], [3.205, 1.828, 9.529], [0.694, 2.818, 10.962], [1.915, 0.639, 7.536], [9.534, 1.0, 5.744], [1.792, 3.168, 7.665], [2.84, 7.321, 5.161], [8.152, 7.243, 8.359], [7.395, 0.229, 7.962], [2.162, 9.77, 5.275], [4.149, 7.168, 7.462], [7.429, 4.682, 5.479], [3.195, 5.057, 6.245], [1.643, 8.293, 5.658], [9.174, 8.401, 14.866], [4.707, 7.066, 10.152], [9.048, 9.944, 5.476], [7.467, 2.858, 7.392], [10.248, 0.389, 16.117], [4.68, 7.075, 12.937], [8.565, 1.59, 11.163], [4.41, 3.12, 7.389], [1.981, 0.748, 5.89], [4.516, 1.758, 10.47], [9.9, 2.33, 11.838], [5.469, 8.998, 8.597], [1.898, 2.875, 12.049], [7.337, 3.072, 5.784], [9.196, 7.953, 7.33], [1.437, 8.235, 7.255], [7.335, 1.511, 14.884], [5.765, 3.405, 18.254], [0.368, 8.402, 20.282], [2.181, 0.459, 23.494], [0.429, 6.858, 23.918], [8.757, 2.227, 14.502], [2.185, 9.706, 21.91], [7.105, 1.343, 16.499], [5.682, 9.713, 21.906], [9.18, 0.461, 23.492], [5.682, 7.186, 22.107], [1.903, 4.621, 19.773], [5.681, 0.463, 23.49], [7.436, 3.061, 20.257], [3.846, 3.62, 20.065], [5.681, 1.936, 22.1], [4.495, 8.102, 14.731], [7.432, 8.3, 22.39], [7.432, 4.418, 23.863], [5.681, 5.713, 23.495], [0.433, 3.046, 22.392], [3.933, 4.417, 23.866], [3.793, 3.137, 16.366], [9.194, 7.391, 19.617], [3.83, 2.298, 18.419], [2.331, 1.188, 16.703], [7.837, 5.6, 19.569], [7.4, 4.636, 14.307], [3.826, 3.779, 13.56], [0.431, 4.416, 23.863], [9.182, 7.181, 22.097], [5.376, 0.99, 19.008], [7.434, 6.86, 23.917], [7.434, 8.296, 20.293], [7.432, 3.05, 22.389], [2.181, 7.179, 22.104], [0.461, 3.422, 15.972], [3.93, 8.298, 22.394], [9.216, 4.099, 19.795], [7.432, 9.668, 23.865], [0.43, 9.665, 23.86], [0.02, 5.665, 19.56], [2.182, 1.929, 22.102], [5.918, 2.075, 14.307], [7.698, 10.472, 14.477], [3.929, 6.859, 23.922], [5.934, 4.679, 19.784], [9.183, 1.932, 22.102], [9.153, 2.727, 18.238], [2.543, 5.822, 18.286], [3.952, 7.424, 18.128], [3.931, 3.049, 22.392], [1.613, 9.763, 16.598], [9.038, 7.939, 17.797], [1.982, 9.754, 19.772], [2.181, 5.709, 23.495], [5.681, 4.464, 21.908], [3.931, 1.609, 23.918], [3.933, 9.667, 23.867], [7.176, 1.851, 18.437], [7.43, 1.61, 23.915], [9.179, 9.709, 21.907], [2.898, 0.96, 19.529], [5.915, 9.587, 19.689], [9.182, 4.458, 21.906], [0.431, 1.607, 23.921], [10.304, 6.311, 15.381], [0.414, 1.95, 17.416], [3.495, 9.621, 15.755], [9.181, 5.712, 23.489], [0.698, 0.121, 18.4], [0.432, 8.295, 22.389], [2.184, 4.458, 21.911], [4.284, 0.772, 11.78], [4.979, 6.236, 19.282], [2.29, 8.611, 18.085], [4.59, 9.88, 13.56], [6.108, 3.887, 12.778], [10.296, 7.654, 15.177], [3.932, 8.708, 20.097], [4.826, 10.085, 12.245], [1.569, 0.615, 14.044], [0.736, 4.261, 10.21], [0.948, 8.444, 15.179], [7.611, 10.427, 18.742], [2.347, 4.786, 16.182], [5.612, 8.658, 17.949], [3.751, 6.777, 16.13], [0.477, 3.221, 20.327], [1.493, 4.817, 13.84], [8.981, 10.452, 11.18], [3.567, 1.319, 14.693], [9.573, 4.466, 14.229], [6.256, 8.094, 15.37], [9.976, 10.488, 13.979], [7.659, 9.2, 16.614]]}, "structure_after_r2SCAN": {"cell_angstrom": [10.5, 10.5, 29.0], "elements": "O O O O Si O O Si O Si O Si O O O O O Si Si O O Si Si Si O Si O O O Si O O O Si Si O O O Si O Si O O Si O Si O O Si O O O O O Si O O O O O O Si O Si Si O O O Si O O Si O O Hf O O O O O Hf O Hf Hf O O O Hf Hf O Hf Hf O O Hf Hf O O O O O O O O O Hf O O Hf Hf O O O O O O O Hf O O O Hf Hf Hf O Hf Hf O O O Hf O O O Hf O O O Hf O Hf O Hf O O O O O Th B O B O O O O Th O O O O O Th Th O Th Th", "tags": "11101010110011101010101001111111010100000111000000000001100111001111000111221212221211212222211111112212122121221211212111211122221221122111212211111111111111111111111", "positions_angstrom": [[2.6, 5.345, 11.492], [8.007, 8.578, 9.368], [7.303, 2.054, 11.979], [5.884, 2.443, 5.35], [2.471, 4.21, 12.666], [0.564, 1.267, 5.265], [4.924, 3.189, 10.947], [8.22, 1.629, 8.15], [8.538, 6.167, 9.53], [5.377, 7.48, 11.547], [4.979, 0.571, 7.116], [3.121, 4.092, 7.533], [5.428, 9.128, 11.464], [0.188, 9.084, 9.559], [6.829, 6.717, 11.558], [8.508, 2.124, 5.111], [9.266, 7.859, 11.478], [9.2, 8.319, 5.728], [1.4, 8.215, 8.873], [8.0, 7.351, 5.122], [5.654, 0.962, 9.646], [5.835, 0.018, 8.369], [9.24, 9.033, 10.329], [1.862, 1.843, 8.628], [3.276, 1.653, 5.482], [4.28, 7.955, 8.861], [8.483, 2.1, 9.634], [3.058, 4.926, 8.926], [0.704, 1.705, 9.733], [1.919, 5.332, 10.014], [8.883, 5.217, 12.067], [1.255, 6.718, 9.509], [7.012, 6.582, 7.398], [8.414, 6.446, 11.177], [3.934, 6.487, 6.02], [2.896, 8.72, 9.281], [9.583, 1.3, 7.347], [5.411, 6.386, 5.326], [4.66, 1.943, 6.3], [0.157, 7.94, 5.078], [6.974, 6.236, 5.797], [1.642, 3.144, 18.107], [3.199, 1.796, 9.517], [0.662, 2.814, 10.911], [1.915, 0.639, 7.536], [9.534, 1.0, 5.744], [1.792, 3.168, 7.665], [2.84, 7.321, 5.161], [8.152, 7.243, 8.359], [7.395, 0.229, 7.962], [2.162, 9.77, 5.275], [4.149, 7.168, 7.462], [7.429, 4.682, 5.479], [3.195, 5.057, 6.245], [1.643, 8.293, 5.658], [9.062, 8.161, 14.875], [4.712, 7.032, 10.117], [9.048, 9.944, 5.476], [7.467, 2.858, 7.392], [10.105, 0.223, 16.023], [4.576, 7.014, 12.864], [8.544, 1.597, 11.148], [4.41, 3.12, 7.389], [1.981, 0.748, 5.89], [4.502, 1.739, 10.467], [9.87, 2.37, 11.807], [5.464, 8.998, 8.583], [1.907, 2.832, 11.945], [7.337, 3.072, 5.784], [9.196, 7.953, 7.33], [1.437, 8.235, 7.255], [7.217, 1.299, 14.758], [5.504, 3.158, 18.128], [0.105, 8.153, 20.169], [1.91, 0.2, 23.379], [0.158, 6.599, 23.803], [8.644, 2.009, 14.393], [1.913, 9.447, 21.794], [6.976, 1.098, 16.369], [5.411, 9.454, 21.791], [8.909, 0.201, 23.377], [5.41, 6.927, 21.992], [1.647, 4.398, 19.686], [5.41, 0.204, 23.375], [7.176, 2.788, 20.137], [3.589, 3.37, 19.964], [5.41, 1.677, 21.985], [4.284, 7.99, 14.675], [7.161, 8.041, 22.275], [7.161, 4.158, 23.748], [5.41, 5.453, 23.38], [0.162, 2.786, 22.277], [3.661, 4.158, 23.751], [3.548, 3.005, 16.221], [8.927, 7.124, 19.531], [3.559, 2.045, 18.304], [2.167, 1.049, 16.688], [7.565, 5.341, 19.478], [7.343, 4.5, 14.344], [3.792, 3.765, 13.479], [0.16, 4.156, 23.748], [8.911, 6.922, 21.982], [5.113, 0.728, 18.794], [7.163, 6.601, 23.802], [7.174, 8.056, 20.186], [7.161, 2.791, 22.274], [1.91, 6.919, 21.988], [0.259, 3.264, 15.886], [3.659, 8.039, 22.278], [8.954, 3.85, 19.684], [7.161, 9.409, 23.75], [0.159, 9.406, 23.745], [-0.245, 5.413, 19.46], [1.91, 1.67, 21.987], [5.816, 1.928, 14.203], [7.572, 10.257, 14.342], [3.658, 6.599, 23.807], [5.665, 4.412, 19.672], [8.911, 1.672, 21.987], [8.902, 2.511, 18.107], [2.287, 5.67, 18.245], [3.729, 7.234, 18.096], [3.66, 2.79, 22.276], [1.472, 9.642, 16.516], [8.782, 7.669, 17.714], [1.71, 9.53, 19.668], [1.91, 5.45, 23.38], [5.41, 4.205, 21.793], [3.66, 1.35, 23.803], [3.662, 9.408, 23.752], [6.926, 1.632, 18.307], [7.159, 1.351, 23.8], [8.908, 9.45, 21.792], [2.67, 0.72, 19.472], [5.68, 9.371, 19.577], [8.911, 4.199, 21.79], [0.16, 1.348, 23.806], [10.33, 6.13, 15.368], [0.189, 1.778, 17.34], [3.366, 9.548, 15.706], [8.91, 5.452, 23.374], [0.476, -0.05, 18.311], [0.161, 8.036, 22.274], [1.912, 4.198, 21.795], [4.249, 0.76, 11.773], [4.73, 5.98, 19.203], [2.066, 8.435, 17.969], [4.395, 9.774, 13.5], [6.036, 3.849, 12.781], [10.228, 7.467, 15.136], [3.677, 8.451, 19.985], [4.729, 10.038, 12.22], [1.424, 0.51, 13.983], [0.686, 4.257, 10.162], [0.841, 8.322, 15.065], [7.374, 10.218, 18.656], [2.112, 4.7, 16.142], [5.413, 8.407, 17.863], [3.547, 6.644, 16.062], [0.215, 2.969, 20.208], [1.4, 4.653, 13.78], [8.971, 10.46, 11.144], [3.418, 1.234, 14.628], [9.48, 4.258, 14.182], [6.052, 7.948, 15.25], [9.868, 10.254, 13.899], [7.48, 8.986, 16.53]]}, "run_times": ["melt and quench of 2 cells with the learned potential PET-MAD, 64 runs (167 atoms): 2,367 to 5,486 s each on 4 vCPUs (AMD EPYC, Intel Xeon).", "r²SCAN relaxation, 128 runs (167 atoms): 151 to 1,305 s each on 16 vCPUs (AMD EPYC, Intel Xeon).", "HSE06 single point, 4 runs (167 atoms): 779 to 1,494 s each on 16 vCPUs (AMD EPYC, Intel Xeon)."]}